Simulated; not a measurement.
{"formula": "K2Ni(SO4)2·6H2O", "space_group": "P2_1/c", "property": "orbital make-up of the electronic states", "method": {"name": "r²SCAN+U (U = 2.4 eV on Ni), with Löwdin's projections of the states", "program": "our DFT code", "known_error": "In our tests on eleven compounds of Cr to Ni, VASP's U, which acts on other orbitals than our DFT code's, gave the d states 1 to 9 points more of the valence edge, in one made the lowest empty state another band's, and moved the d states' centre up by up to 0.4 eV and the anion's p down by up to 0.6 in the five where those were compared, while another choice of orbitals often changes a share by 10 to 60% of itself."}, "notes": ["Our DFT code projects the states on free atoms' orbitals, made orthogonal by Löwdin's method, and our own script averages over energy, so counts and shares are approximate.", "A shell's centre is the mean energy of the middle 80% of its filled states, over all its element's atoms, and its marks are the means around their 10% and 90% points. Its count includes its share of the bonds, so a formally empty shell has one too.", "What a shell has below the lowest energy that is counted, as in the 2s bands of N, O and F, is left out, so its count can be short.", "Energies are from the valence-band top, and states are counted down to −12 eV, or −17 for K 3p. A shell may have gaps between its marks, so its centre is a mean and needn't be a level. Weight in a distant band can pull a mark far out, and the centre too.", "The U lowers the filled states of the shell that it acts on and raises the empty ones, so these figures depend on its size.", "The shares of the highest filled and the lowest empty state are means over any states that are degenerate with them. Those within 0.3 eV can differ, since a flatter band nearby can outweigh that state.", "The rest of the states lies in shells that aren't named, such as most elements' outer s, or in no orbital, as between the atoms. Most metals' empty p shells aren't projected on, so their neighbours' counts and shares take in part of that weight.", "The remaining notes are on the crystal's structure and ground state.", "In our tests on oxides of divalent Mn or Ni, the gap in r²SCAN with a U was mostly too narrow, by up to 1.8 eV.", "r²SCAN+U can choose the wrong magnetic order, or give one to a crystal that really has none."], "caution": "The crystal's structure or ground state is in some doubt; see the notes after the results.", "structure": {"cell": {"a": 6.13, "b": 12.103, "c": 8.922, "beta": 104.7}, "sites": [["K", "4e", 0.3448, 0.157, 0.6357], ["Ni", "2a", 0, 0, 0], ["H", "4e", 0.0012, 0.6893, 0.6398], ["H", "4e", 0.0728, 0.5992, 0.7691], ["H", "4e", 0.0886, 0.123, 0.2518], ["H", "4e", 0.3182, 0.0863, 0.2174], ["H", "4e", 0.3407, 0.5572, 0.4012], ["H", "4e", 0.3293, 0.6448, 0.5279], ["S", "4e", 0.2768, 0.633, 0.0874], ["O", "4e", 0.0351, 0.1144, 0.8317], ["O", "4e", 0.0536, 0.6713, 0.1047], ["O", "4e", 0.1645, 0.1118, 0.1687], ["O", "4e", 0.2497, 0.5714, 0.9411], ["O", "4e", 0.3016, 0.5664, 0.5005], ["O", "4e", 0.3845, 0.5593, 0.2185], ["O", "4e", 0.4268, 0.7298, 0.0895]], "relaxed_in": "r²SCAN+U (U = 2.4 eV on Ni)", "starting_structure": "a measured one from the Crystallography Open Database"}, "values": {"filled_shells": {"K 3p": {"electrons_per_atom": 6.0, "centre_eV": -11.25, "lower_mark_eV": -11.3, "upper_mark_eV": -11.2}, "Ni 3d": {"electrons_per_atom": 8.2, "centre_eV": -1.82, "lower_mark_eV": -4.7, "upper_mark_eV": -0.5}, "H 1s": {"electrons_per_atom": 0.4, "centre_eV": -7.13, "lower_mark_eV": -8.4, "upper_mark_eV": -4.3}, "S 3p": {"electrons_per_atom": 1.2, "centre_eV": -5.87, "lower_mark_eV": -7.2, "upper_mark_eV": -4.0}, "O 2p": {"electrons_per_atom": 5.0, "centre_eV": -3.27, "lower_mark_eV": -7.3, "upper_mark_eV": -0.5}}, "shares_within_0.3_eV_of_the_valence_band_top_percent": {"O 2p": 73, "Ni 3d": 24, "the rest": 2}, "shares_within_0.3_eV_of_the_conduction_band_bottom_percent": {"Ni 3d": 86, "O 2p": 9, "H 1s": 1, "the rest": 4}, "shares_of_the_highest_filled_state_percent": {"O 2p": 71, "Ni 3d": 26, "the rest": 3}, "shares_of_the_lowest_empty_state_percent": {"Ni 3d": 87, "O 2p": 8, "H 1s": 1, "the rest": 4}, "other_spins_edge_below_the_valence_band_top_eV": 0.28, "other_spins_edge_above_the_conduction_band_bottom_eV": 0.59, "top_and_bottom_have_opposite_spins": true}, "ground_state": {"method": "r²SCAN+U", "program": "our DFT code", "energy_above_hull_meV_per_atom": 0, "magnetic_order": "ferromagnetic", "kind_of_order_is_decided_in_this_method": false}, "notes_on_the_results": {"notes": ["The highest energy at which K 3p holds most of the states is −11.20 eV, and the next band begins 1.90 eV above that.", "The remaining notes are on the crystal's structure and ground state.", "The magnetic order is undecided, since the lowest states are too close to rank with confidence."]}, "run_times": {"this_property": ["Our DFT code, r²SCAN+U single point with density of states (62 atoms, 45 k-points, 350-point k-mesh for the density of states, spin-polarised): 5.0 min on 16 vCPUs (AMD EPYC)."]}}